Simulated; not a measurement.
{"formula": "Mg2Ni", "space_group": "Fddd", "property": "optical response and colour of a metal", "method": {"name": "r²SCAN", "program": "dft", "known_error": "In our tests on 21 metals, its reflectance near 633 nm missed the measured one by 4 percentage points in the median, but by 19 to 28 in copper, TiN and AuAl₂, and in an earlier test by 38 in VN."}, "notes": ["The spectrum is that of independent particles, without local fields or spin–orbit coupling. The free electrons' damping isn't calculated, but taken as 0.1 eV. The transitions between bands are smeared by 0.1 eV, and their lifetimes, which would smooth peaks and dips, are left out.", "A reflectance is a flat surface's at normal incidence, and the colour is that of its mirror reflection in daylight. They and ε are means over polarisations. The film is free-standing and has that mean ε, and the sunlight is AM1.5G. The sphere is far smaller than the wavelength, and a value for a range is a mean over photon energy. The dip is the lowest clear local minimum from 390 to 750 nm, and its place is only rough.", "The lowest plasmon is taken as the first energy at which ε₁ rises through zero with an ε₂ under 2, or under 5 if that zero is sharp. The strongest peak of energy loss can lie far higher. Over 8 eV ε₁ often grazes zero, so the plasmon can be many eV wide, and another zero could have counted. Its energy hasn't been tested against measurement."], "structure": {"origin_choice": 2, "cell": {"a": 5.084, "b": 9.051, "c": 17.449}, "sites": [["Mg", "16f", 0.125, 0.2868, 0.125], ["Mg", "16g", 0.125, 0.125, 0.538], ["Ni", "16g", 0.125, 0.125, 0.2514]], "relaxed_in": "r²SCAN", "starting_structure": "a calculated one from the Alexandria database"}, "values": {"unscreened_plasma_energy_of_free_electrons_eV": 4.64, "least_unscreened_plasma_energy_over_polarisations_eV": 3.9, "polarisation_of_plasmon_and_onset": "along c", "lowest_plasmon_eV": 11.69, "interband_onset_eV": null, "reflectance_percent": {"450 nm": 66, "550 nm": 56, "633 nm": 55, "650 nm": 56}, "permittivity_at_633_nm": {"ε1": -2.4, "ε2": 17}, "dip_in_reflectance": {"wavelength_nm": 580, "reflectance_percent": 54}, "interband_ε2": {"0.5 eV": 86, "0.75 eV": 31, "1 eV": 25, "1.25 eV": 22, "1.5 eV": 17, "2 eV": 17, "3 eV": 12, "5 eV": 2.9}, "plasmonic_quality_−ε1/ε2_at_633_nm": 0.14, "colour_CIELAB": {"L*": 80, "a*": 1, "b*": -8, "C*": 8}, "sunlight_absorbed_by_an_opaque_piece_percent": 33, "daylight_through_a_10_nm_film_percent": 22, "width_of_hyperbolic_range_eV": 0.0, "absorption_of_a_small_sphere_in_water_um2_per_um3": {"400 to 700 nm": 14, "700 to 1350 nm": 5.6}, "mean_interband_ε2_from_800_to_2500_nm": 29}, "ground_state": {"method": "r²SCAN", "program": "dft", "energy_above_hull_meV_per_atom": 0, "magnetic_order": "none"}, "notes_on_the_results": {"notes": ["The free electrons' plasma energy is 4.64 eV (4.7 along a, 3.9 along b and 5.2 along c). The plasmon is given for light polarised along c, where the crystal conducts best. That polarisation's ε₁ first rises through zero at 2.16 eV, but with an ε₂ of 13 that is too damped to count as a plasmon. The lowest zero that is sharp, or has little loss, is the plasmon at 11.69 eV.", "Up to 8 eV, the mean ε₂ of the transitions between bands has a local peak of 21 at 2.4 eV. For light polarised along c, the ε₂ of the transitions between bands is already over 1 at 0.3 eV, the lowest energy that is looked at, so no onset is given. A clear window, in which it stays under 1 just above the plasmon, is looked for only where the plasmon lies under 5 eV.", "At 633 nm, by axis, ε is −3.1 + 19i along a, 1.3 + 21i along b and −5.5 + 12i along c. Depending on the polarisation, it reflects 56% along a, 53% along b and 57% along c, a contrast of 3 points by the unrounded values.", "The absorption of a small sphere of it in water has no strong, clear peak between 0.5 and 5 eV, but rises to 174 μm² per μm³ by 5 eV. The sphere's plasmon needs ε₁ near −3.5 and a small ε₂.", "From 1.83 eV to 2.13 eV, ε₁ is negative for one polarisation and positive for another, and that is the widest of several such stretches. But to count as hyperbolic it has to be larger in size than ε₂ in both, and no such range is 0.05 eV wide. Within that stretch it comes nearest at 2.00 eV, where ε is −3.5 + 19i along a, 1.4 + 22i along b and −4.5 + 12i along c."]}, "run_times": {"this_property": ["r²SCAN single point with independent-particle optics (12 atoms, 320 k-points, 160-point k-mesh for the optics, 158 bands, k·p interpolation between the k-points): 2.9 min on 4 vCPUs (Intel Xeon)."]}}